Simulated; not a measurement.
{"formula": "SrRuRhB2", "space_group": "I-4m2", "property": "Mössbauer parameters", "of": {"nucleus": "99Ru"}, "method": {"name": "r²SCAN", "program": "dft", "known_error": "In our tests its isomer shifts missed 11 measured ones by 0.06 mm/s on average, of a range of 1.9."}, "notes": ["The parameters are for atoms at rest. Velocities are for the γ ray of 89.4 keV. The coupling is eQVzz, for the excited level's tabulated quadrupole moment Q of +231 mb (Stone, IAEA, INDC(NDS)-0833, 2021).", "The isomer shift is against Ru metal, from the density at the nucleus by a straight line that is fitted to the measured shifts of 11 sites. Four of those are complex ions, which we calculated in salts of our own choice. We haven't compared this nucleus's calculated couplings with measured ones."], "structure": {"cell": {"a": 3.974, "c": 10.457}, "sites": [["Sr", "2a", 0, 0, 0], ["Ru", "2c", 0, 0.5, 0.25], ["Rh", "2d", 0, 0.5, 0.75], ["B", "4e", 0, 0, 0.3119]], "relaxed_in": "r²SCAN", "starting_structure": "a calculated one from the Alexandria database"}, "values": {"sites": {"Ru": {"isomer_shift_mm_per_s": -0.16, "quadrupole_coupling_mm_per_s": 0.99, "Vzz_1e21_V_per_m2": 12.8, "asymmetry": 0, "Vzz_axis": "along c"}}}, "ground_state": {"method": "r²SCAN", "program": "dft", "energy_above_hull_meV_per_atom": 4, "magnetic_order": "none"}, "notes_on_the_results": {"notes": ["By Löwdin's projections, Ru's d orbitals hold 7.32 electrons, and dxy + dx²−y² − (dxz + dyz)/2 − dz² is −0.36, with z along the axis of Vzz. These counts move charge from anions to cations, so they compare only between sites with like neighbours, and to about 0.03 electron. A positive imbalance makes Vzz more positive, but uneven p orbitals, which aren't counted, often outweigh it."]}, "run_times": {"this_property": ["r²SCAN single point with electric field gradients (5 atoms, 5,400 k-points): 10 s on 16 vCPUs (AMD EPYC).", "r²SCAN single point with electric field gradients (5 atoms, 2,304 k-points): 17 s on 4 vCPUs (AMD EPYC).", "r²SCAN single point (5 atoms, 1,125 k-points): 13 s on 4 vCPUs (AMD EPYC).", "Together these used 4.7 vCPU-minutes."]}}